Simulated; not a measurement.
{"formula": "GaTe", "space_group": "C2/m", "property": "sound speeds, the Debye temperature, and rough estimates of the thermal conductivity", "method": {"name": "Christoffel's equation for sound, starting from the crystal as relaxed in vdW-DF3-opt2", "program": "VASP 6.6.1", "run_in": "vdW-DF3-opt2", "by_quantity": ["Debye temperature, longitudinal speed of sound, transverse speed of sound: vdW-DF3-opt2, from the elastic constants"], "in_general": "The elastic constants, from strained cells in the ground state's own method, give the speeds and the Debye temperature. Cahill's model gives the conductivity of a glass, and Slack's formula a rough one for the crystal, with no scattering calculated and the anharmonicity guessed from Poisson's ratio. In our test on 51 measured crystals, with r²SCAN's elastic constants, Slack's was typically off by a factor of 2.6, either way. The ground state's own program gives the stresses. Our own scripts fit the elastic constants to them, and apply the published formulas."}, "structure": {"cell": {"a": 17.317, "b": 4.127, "c": 10.464, "beta": 103.27}, "sites": [["Ga", "4i", 0.0634, 0, 0.082], ["Ga", "4i", 0.2586, 0, 0.701], ["Ga", "4i", 0.364, 0, 0.5805], ["Te", "4i", 0.0379, 0, 0.3292], ["Te", "4i", 0.3435, 0, 0.3193], ["Te", "4i", 0.3417, 0, 0.9519]], "relaxed_in": "vdW-DF3-opt2", "starting_structure": "a measured one from the Crystallography Open Database"}, "values": {"longitudinal_sound_speed_of_a_polycrystal_in_km/s": 2.88, "shear_sound_speed_of_a_polycrystal_in_km/s": 1.68, "Debye_mean_of_the_sound_speeds_in_km/s": 1.77, "highest_sound_speed_in_any_direction_in_km/s": 3.67, "lowest_sound_speed_in_any_direction_in_km/s": 1.15, "acoustic_impedance_of_a_polycrystal_in_MRayl": 15.6, "Debye_temperature_from_the_elastic_constants_in_K": 169, "least_lattice_thermal_conductivity_at_300_K_by_Cahill's_model_in_W/(m_K)": 0.35, "lattice_thermal_conductivity_at_300_K_by_Slack's_formula_in_W/(m_K)": 1.4}, "notes_on_the_results": {"notes": ["Sound, from the elastic constants by VASP's vdW-DF3-opt2: in a polycrystal 2.88 km/s lengthwise and 1.68 in shear, from a bulk modulus of 24.6 GPa, a shear modulus of 15.2 GPa and a density of 5.40 g/cm³. Its acoustic impedance is 15.6 MRayl.", "The three waves' speeds in km/s are 2.56, 2.04 and 1.34 along a; 3.66, 2.21 and 1.15 along b; 3.35, 1.34 and 1.23 along c. Over all directions they range from 1.15 to 3.67.", "Debye temperature: 169 K, from a mean speed of 1.77 km/s, which is over the single crystal's directions and weights the slowest waves most.", "Cahill's model gives 0.35 W/(m K) at 300 K for the conductivity that its lattice would have as a glass, which is roughly the least that it could have.", "Slack's formula gives 1.4 W/(m K) at 300 K, for 12 atoms in the primitive cell and a Grüneisen parameter of 1.47, which is only guessed from Poisson's ratio, 0.24. No scattering of phonons was calculated."]}, "run_times": {"this_calculation": ["The learned potential PET-OMat, finite-difference Hessian to precondition DFT's relaxation, 9 runs (12 atoms): 11 to 12 s each on 4 vCPUs (AMD EPYC), summing to 1.7 min.", "VASP, vdW-DF3-opt2 relaxation in a fixed cell for the elastic constants, 9 runs (12 atoms, 150 k-points): from 4.5 min (2 steps) to 12 min (3 steps) on 16 vCPUs, summing to 68 min.", "VASP, vdW-DF3-opt2 single point for the elastic constants (12 atoms, 150 k-points): 91 s on 16 vCPUs (AMD EPYC).", "Together these used 19 vCPU-hours."]}}